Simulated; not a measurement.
{"formula": "KMo2S4", "space_group": "P2", "property": "spin–orbit splittings at the band edges", "method": {"name": "r²SCAN with spin–orbit coupling", "program": "dft", "known_error": "In our tests on 11 semiconductors with no atom heavier than tellurium, r²SCAN's split-off energies were typically 5% under the measured ones (in Carrier and Wei, arXiv:cond-mat/0403409), while its gaps are usually too narrow, and its spin splittings have had only one test against measurement (Sakano et al., arXiv:1205.3005)."}, "notes": ["The bands, and so the gap, were made self-consistent with spin–orbit coupling, with no atom moved.", "Coordinates of k are in the reciprocal axes of the conventional cell."], "caution": "The crystal's structure or ground state is in some doubt; see the notes after the results.", "structure": {"cell": {"a": 6.612, "b": 5.763, "c": 15.919, "beta": 90.7}, "sites": [["K", "1a", 0, 0, 0], ["K", "1b", 0, 0.2085, 0.5], ["K", "1c", 0.5, 0.2619, 0], ["K", "1d", 0.5, 0.709, 0.5], ["Mo", "2e", 0.0162, 0.3457, 0.7493], ["Mo", "2e", 0.2465, 0.7375, 0.756], ["Mo", "2e", 0.2542, 0.7346, 0.2427], ["Mo", "2e", 0.4765, 0.3478, 0.7502], ["S", "2e", 0.0003, 0.6234, 0.8588], ["S", "2e", 0.0056, 0.9558, 0.3281], ["S", "2e", 0.2442, 0.4661, 0.6432], ["S", "2e", 0.2484, 0.1236, 0.8389], ["S", "2e", 0.2512, 0.133, 0.1687], ["S", "2e", 0.2573, 0.4471, 0.3488], ["S", "2e", 0.4926, 0.9618, 0.6725], ["S", "2e", 0.498, 0.6349, 0.8593]], "relaxed_in": "r²SCAN", "starting_structure": "a guess, made by putting other elements into another crystal's structure, and relaxing or resizing it with learned potentials"}, "values": {"r²SCAN_gap_without_the_coupling_eV": 0.28, "r²SCAN_gap_with_the_coupling_eV": 0.29, "valence_top_at": "near k = (0.5, 0.31, 0)", "conduction_bottom_at": "zone-boundary point k = (0, 0.5, 0)", "valence_spin_splitting_meV": 0, "conduction_spin_splitting_meV": 0, "conduction_spin_splitting_coefficient_α_eV_Å": "under 0.05"}, "ground_state": {"method": "r²SCAN", "program": "dft", "energy_above_hull_meV_per_atom": 0, "magnetic_order": "none"}, "notes_on_the_results": {"notes": ["Without the coupling, neither edge is a threefold level that lies clear of the other bands, so no split-off energy is given.", "Spins at the valence edge: the band's two branches lie within 1 meV of each other. The edge is a valley away from the k-points at which time reversal makes them meet, so it has no linear coefficient.", "Spins at the conduction edge: the band's two branches lie within 1 meV of each other. Near the zone-boundary point k = (0, 0.5, 0) they have no splitting that is linear in k, or one with a coefficient under 0.05 eV Å. The fit gives about 0.014, which is too small to be resolved here.", "The remaining notes are on the crystal's structure and ground state.", "The crystal's relaxation began in space group P1 with 28 atoms in the primitive cell, and ended within 0.03 Å of the higher symmetry of space group P2.", "In r²SCAN, a gap as narrow as this crystal's is often half the real one, or less."]}, "run_times": {"this_property": ["r²SCAN+SOC single point with band energies (28 atoms, 24 k-points, with a search for the band edges over many further k-points): 4.7 min on 16 vCPUs (Intel Xeon)."]}}